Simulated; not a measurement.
{"formula": "RhGa6", "space_group": "C2/c", "property": "Bader charges", "method": {"name": "r²SCAN, with Bader's analysis of the density", "program": "our DFT code", "known_error": "In our tests on over 100 crystals, our DFT code's and VASP's mean charges of an element differed by 0.01 e in the median, and by about 0.3 e at most, in perchlorates, where our DFT code's match a calculation with all the electrons."}, "notes": ["Sites are numbered by element in the order of the structure's list, and are given only where an element's atoms differ by 0.05 e or more.", "A Bader charge is not an oxidation state: in a salt it's usually smaller, and in an alloy it also counts how the atoms share the space.", "Our own script averages the atoms' charges, and gives any maximum of the density on a bond between two like atoms of a non-metal or metalloid to those atoms.", "Electrons between the atoms, as in an electride, count as an atom's unless the density has a maximum there."], "structure": {"cell": {"a": 8.133, "b": 6.364, "c": 8.958, "beta": 100.44}, "sites": [["Rh", "4e", 0, 0.0643, 0.25], ["Ga", "8f", 0.0582, 0.4053, 0.3971], ["Ga", "8f", 0.1533, 0.0791, 0.0073], ["Ga", "8f", 0.1774, 0.2765, 0.7143]], "relaxed_in": "r²SCAN", "starting_structure": "a calculated one from the Alexandria database"}, "values": {"mean_charges_e": {"Rh": -0.94, "Ga": 0.16}, "charges_of_unlike_sites_e": {"Ga1": 0.03, "Ga2": 0.17, "Ga3": 0.26}, "mean_basin_volumes_Å3": {"Rh": 18.7, "Ga": 15.9}}, "ground_state": {"method": "r²SCAN", "program": "our DFT code", "energy_above_hull_meV_per_atom": 82, "magnetic_order": "none"}, "run_times": {"this_property": ["Our DFT code, r²SCAN single point with Bader charges (14 atoms, 384 k-points): 15 s on 16 vCPUs (AMD EPYC)."]}}